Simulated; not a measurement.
{"formula": "Ba3MgSb2O9", "space_group": "P-3m1", "property": "electric field gradients and quadrupole couplings", "method": {"name": "r²SCAN", "program": "dft", "known_error": "In our tests on 74 crystals, 83 quadrupole couplings of various elements lay typically 10% from the measured ones, and within 25% four times in five, though small ones can be far off."}, "notes": ["The gradients are for atoms at rest. Vzz is the tensor's principal value of largest size. A coupling is the size of eQVzz/h, for the isotope's tabulated quadrupole moment Q (Stone, IAEA, INDC(NDS)-0833, 2021). A site's number counts its element's sites in the structure's order.", "Spin–orbit coupling is left out, which can move the gradients at and beside Sb. In our tests it moved some heavy elements' by next to nothing, and Bi's in Bi₂Se₃ by over half.", "The remaining notes are on the crystal's structure and ground state.", "The gap in r²SCAN is typically 20 to 30% too narrow, by our tests."], "structure": {"cell": {"a": 5.775, "c": 7.094}, "sites": [["Ba", "1a", 0, 0, 0], ["Ba", "2d", "1/3", "2/3", 0.3423], ["Mg", "1b", 0, 0, 0.5], ["Sb", "2d", "1/3", "2/3", 0.8265], ["O", "3e", 0.5, 0, 0], ["O", "6i", 0.1706, 0.8294, 0.6763]], "relaxed_in": "r²SCAN", "starting_structure": "a calculated one from the Open Quantum Materials Database"}, "values": {"sites": {"Ba1": {"Vzz_1e21_V_per_m2": -4.79, "asymmetry": 0.0, "isotope": "137Ba", "quadrupole_coupling_size_MHz": 27.3, "highest_NQR_line_MHz": 13.7}, "Ba2": {"Vzz_1e21_V_per_m2": 2.83, "asymmetry": 0.0, "isotope": "137Ba", "quadrupole_coupling_size_MHz": 16.2, "highest_NQR_line_MHz": 8.08}, "Mg": {"Vzz_1e21_V_per_m2": -0.198, "asymmetry": 0.0, "isotope": "25Mg", "quadrupole_coupling_size_MHz": 0.955, "highest_NQR_line_MHz": 0.286}, "Sb": {"Vzz_1e21_V_per_m2": 5.4, "asymmetry": 0.0, "Vzz_axis": "along c", "isotope": "121Sb", "quadrupole_coupling_size_MHz": 70.9, "highest_NQR_line_MHz": 21.3}, "O1": {"Vzz_1e21_V_per_m2": 13.8, "asymmetry": 0.01, "isotope": "17O", "quadrupole_coupling_size_MHz": 8.51, "highest_NQR_line_MHz": 2.55}, "O2": {"Vzz_1e21_V_per_m2": 9.78, "asymmetry": 0.01, "isotope": "17O", "quadrupole_coupling_size_MHz": 6.05, "highest_NQR_line_MHz": 1.82}}}, "ground_state": {"method": "r²SCAN", "program": "dft", "energy_above_hull_meV_per_atom": 7, "magnetic_order": "none"}, "notes_on_the_results": {"notes": ["By Löwdin's projections, Sb's p orbital along the axis of Vzz holds 0.59 electrons, and the two across it 0.60 each on average. These counts move charge from anions to cations, so they compare only between sites with like neighbours, and to about 0.03 electron. In our tests an imbalance of under 0.2 electron followed the gradient poorly.", "The remaining notes are on the crystal's structure and ground state.", "The crystal lies 7 meV per atom above another structure of this formula, a measured one (COD 4000604) in space group P6_3/mmc."]}, "run_times": {"this_property": ["r²SCAN single point with electric field gradients (15 atoms, 243 k-points): 13 s on 4 vCPUs (AMD EPYC).", "r²SCAN single point (15 atoms, 243 k-points): 18 s on 4 vCPUs (AMD EPYC).", "Together these used 2.1 vCPU-minutes."]}}